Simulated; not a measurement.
{"formula": "IrPt3Sn4", "space_group": "P2/m", "property": "Mössbauer parameters", "of": {"nucleus": "119Sn"}, "method": {"name": "r²SCAN", "program": "dft", "known_error": "In our tests its isomer shifts missed 27 measured ones by 0.12 mm/s on average, and its splittings were typically a quarter off, and too large for tin(II)."}, "notes": ["The parameters are for atoms at rest. Velocities are for the γ ray of 23.87 keV. The splitting has the sign of eQVzz, for the excited level's tabulated quadrupole moment Q of −132 mb (Stone, IAEA, INDC(NDS)-0833, 2021). A site's number counts its element's sites in the structure's order.", "The isomer shift is against CaSnO₃ or SnO₂, from the density at the nucleus by a straight line that is fitted to the measured shifts of 27 sites. How well it ranks similar crystals hasn't been tested.", "Spin–orbit coupling is left out, which can move the gradients at and beside Ir, Pt and Sn. In our tests it moved some heavy elements' by next to nothing, and Bi's in Bi₂Se₃ by over half.", "Where the asymmetry is near 1, the signs and Vzz's axis say little."], "structure": {"cell": {"a": 5.518, "b": 4.09, "c": 7.115, "beta": 90.07}, "sites": [["Ir", "1a", 0, 0, 0], ["Pt", "1d", 0.5, 0, 0], ["Pt", "1f", 0, 0.5, 0.5], ["Pt", "1h", 0.5, 0.5, 0.5], ["Sn", "2m", 0.2475, 0, 0.3287], ["Sn", "2n", 0.2428, 0.5, 0.8369]], "relaxed_in": "r²SCAN", "starting_structure": "a guess, made by putting other elements into another crystal's structure, and relaxing or resizing it with learned potentials"}, "values": {"sites": {"Sn1": {"isomer_shift_mm_per_s": 1.72, "quadrupole_splitting_mm_per_s": 0.68, "Vzz_1e21_V_per_m2": -7.32, "asymmetry": 0.88, "Vzz_axis": "at 15° to its shortest bond (to Ir)"}, "Sn2": {"isomer_shift_mm_per_s": 1.69, "quadrupole_splitting_mm_per_s": -0.67, "Vzz_1e21_V_per_m2": 7.49, "asymmetry": 0.69, "Vzz_axis": "at 74° to its shortest bond (to Ir)"}}, "mean_isomer_shift_mm_per_s": 1.7}, "ground_state": {"method": "r²SCAN", "program": "dft", "energy_above_hull_meV_per_atom": 0, "magnetic_order": "none"}, "notes_on_the_results": {"notes": ["By Löwdin's projections, Sn1's valence shell holds 1.48 s and 2.56 p electrons, of which the p orbital along the axis of Vzz holds 0.89 electrons, and the two across it 0.84 each on average; Sn2's valence shell holds 1.47 s and 2.56 p electrons, of which the p orbital along the axis of Vzz holds 0.82 electrons, and the two across it 0.87 each on average. These counts move charge from anions to cations, so they compare only between sites with like neighbours, and to about 0.03 electron. In our tests an imbalance of under 0.2 electron followed the gradient poorly. In a few test crystals an s electron was worth about +3.6 mm/s of shift, and a p electron −0.4."]}, "run_times": {"this_property": ["r²SCAN single point with electric field gradients, 2 runs (8 atoms): 17 s (1,176 k-points) and 27 s (2,376 k-points) on 16 vCPUs (AMD EPYC).", "r²SCAN single point (8 atoms, 540 k-points): 14 s on 16 vCPUs (AMD EPYC).", "Together these used 15 vCPU-minutes."]}}